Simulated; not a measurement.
{"material": "amorphous La₅₀Hf₂₈Nb₂₂ oxide", "nominal_atomic_percent": {"Hf": 9.79, "La": 17.48, "Nb": 7.69, "O": 65.03}, "how_its_cells_were_made": "The learned potential PET-MAD-S 1.6 cooled 6 melts of about 102 atoms (starting temperature 4000 to 4500 K) at 88 to 300 K/ps, with its pressure corrected to DFT's, to 45% of their starting temperature, and then to 300 K in a few ps. VASP, in r²SCAN+rVV10 without spin, then relaxed each glass's atoms and volume at 0 K. Springs kept the hot anions from pairing. So fast a quench leaves more disorder than a real glass has, and the composition may really crystallise or unmix.", "cells": 6, "density": {"method": "The volume that VASP's r²SCAN+rVV10 gave after the learned potential's quench.", "known_error": "It was 4% from the measured density (root mean square) in 45 oxide glasses and dense films.", "g_per_cm3": 6.68}, "thermal_conductivity": {"method": "Calculated by the harmonic theory of Allen and Feldman, in r²SCAN+rVV10 without spin, by our plane-wave PAW DFT code. That relaxed each cell's atoms again at its volume, to 0.003 eV/Å, and found its force constants by perturbation theory, at 500 eV and Γ. They were interpolated to 4×4×4 wavevectors, with the long-ranged forces of the Born charges. A mode's diffusivity sums its couplings to the others by the heat flux, and we gave that sum's delta function a Gaussian's standard deviation of 0.93 to 1 meV, which is four spacings of the lower half of the modes. The modes have Bose–Einstein statistics, and the structure is frozen at every temperature. Anharmonicity, the long free paths of sound waves, any electrons' heat and a film's interfaces are left out.", "known_error": "It usually reads low, and it failed its check on films. For about 55 bulk oxide glasses at room temperature, it gave a median 0.8 of the measured value, and 0.65 to 1.1 for eight in ten. About a quarter of those were measured as diffusivities, which we multiplied by our own heat capacities. For 19 oxide and nitride films the median was 0.8 too, but that range was 0.5 to 1.6, and it predicted the changes between one laboratory's films no better than assuming none. In–Zn and In–Ga–Zn oxides read 0.45 to 0.75, and no oxide of Hf or Zr could be checked. Other temperatures are nearly unchecked, and the cold values can be much lower still, as Si₃N₄'s was at 100 K.", "numerical_tests": "In tests on three to fourteen oxide cells each, other k-points, a higher cutoff or HSE06 moved the value at 300 K by under 2%. Twice the atoms moved Al₂O₃'s by 2%, and SiO₂'s by −1 ± 8%. VASP's force constants, with our own sum, agreed within 3% in two cells.", "cautions": ["Some of these results are doubtful; see the notes after them."], "at_300_k_w_per_m_k": 0.716, "its_standard_error_over_the_cells": 0.02, "by_cell_at_300_k_w_per_m_k": {"1": 0.691, "2": 0.7, "3": 0.663, "4": 0.772, "5": 0.756, "6": 0.716}, "thermal_diffusivity_at_300_k_mm2_per_s": 0.322, "by_temperature_w_per_m_k": {"100 K": 0.386, "150 K": 0.513, "200 K": 0.605, "250 K": 0.67, "300 K": 0.716, "400 K": 0.772, "500 K": 0.803, "600 K": 0.821}, "notes_on_the_results": {"cautions": ["In cells 1, 3, 4 and 5, some interpolated modes away from Γ are imaginary, and are left out."]}}, "minimum_thermal_conductivity": {"method": "Cahill and Pohl's formula, for comparison, with the speeds of sound from Voigt's averages of VASP's r²SCAN+rVV10 elastic constants. For those a learned potential proposed how the ions follow a strain.", "known_error": "For about 75 oxides and nitrides, the value at 300 K was a median 1.0 times the measured one, and 0.7 to 1.6 for eight in ten. Such cells' Young's moduli average about a fifth under the measured ones, so the speeds are probably a tenth low.", "longitudinal_and_transverse_speeds_km_per_s": [4.48, 2.25], "at_300_k_w_per_m_k": 0.77, "at_high_temperature_w_per_m_k": 0.83}, "thermodynamics": {"method": "Our harmonic sums over the same r²SCAN+rVV10 modes of our DFT code, at constant volume.", "known_error": "They weren't checked against measurements. They leave out anharmonicity, expansion, the glass transition and the configurational entropy.", "heat_capacity_j_per_g_k": {"100 K": 0.156, "150 K": 0.223, "200 K": 0.273, "250 K": 0.308, "300 K": 0.333, "400 K": 0.365, "500 K": 0.382, "600 K": 0.393}, "vibrational_entropy_at_300_k_j_per_k_and_mole_of_atoms": 22.9, "zero_point_energy_mev_per_atom": 60.4}, "vibrations": {"method": "Our sums over the same harmonic r²SCAN+rVV10 modes and Allen–Feldman diffusivities of our DFT code, with the cells pooled. A participation ratio is 1 where all atoms share a mode's energy equally.", "known_error": "They weren't checked against measurements. In four cells of various glasses, VASP's wavenumbers agreed within about 5 cm⁻¹ (root mean square). So small a cell describes the lowest band poorly, and overstates a localised mode's participation ratio.", "columns": ["per cent of the modes", "their mean diffusivity in mm²/s", "per cent of the conductivity at 300 K", "their mean participation ratio at Γ", "per cent of the infrared intensity at Γ, by the Born charges of every cell"], "by_wavenumber_per_cm": {"0 to 50": [2.8, 0.72, 8.0, 0.2, 0.3], "50 to 100": [10.2, 0.461, 18.3, 0.25, 1.4], "100 to 150": [11.3, 0.369, 15.8, 0.3, 3.2], "150 to 200": [10.1, 0.284, 10.6, 0.38, 7.0], "200 to 250": [8.9, 0.223, 7.0, 0.4, 7.1], "250 to 300": [7.9, 0.235, 6.3, 0.36, 11.6], "300 to 350": [7.8, 0.27, 6.8, 0.34, 15.6], "350 to 400": [7.5, 0.29, 6.5, 0.33, 12.7], "400 to 450": [6.2, 0.293, 5.1, 0.3, 7.7], "450 to 500": [6.0, 0.28, 4.3, 0.26, 6.8], "500 to 550": [5.5, 0.289, 3.7, 0.25, 8.3], "550 to 600": [4.2, 0.312, 2.8, 0.24, 6.3], "600 to 650": [3.2, 0.332, 2.1, 0.24, 4.5], "650 to 700": [2.8, 0.275, 1.3, 0.22, 2.9], "700 to 750": [2.4, 0.234, 0.9, 0.15, 2.6], "750 to 800": [1.9, 0.099, 0.3, 0.11, 1.0], "800 to 850": [1.2, 0.028, 0.0, 0.05, 0.7], "850 to 900": [0.1, 0.019, 0.0, 0.02, 0.2]}}, "dielectric_response": {"method": "Perturbation theory in r²SCAN+rVV10 by our DFT code, on a shifted 2×2×2 mesh, with the ions' part from the harmonic modes at Γ. One soft mode can dominate that part in a cell, so these are medians over every cell.", "known_error": "These weren't themselves checked against measurements. In 356 oxide cells both constants were a median 2% above those of a method in VASP, whose static constant erred by about 25% against measured oxides. That one was 1.6 to 1.8 times too high for five of nine films with much La or Zr, and only 0.4 to 0.6 of the four highest measured constants, those of Nb₂O₅, SrTa₂O₆, LaLuO₃ and a bismuth borate.", "electronic_dielectric_constant": 4.28, "static_dielectric_constant": 25.2, "mean_born_charges_e": {"Hf": 4.82, "La": 4.26, "Nb": 5.52, "O": -2.52}}, "notes_on_the_results": {"remarks": ["1 of the 6 melts showed Bragg peaks at first, and ended amorphous only when cooled again, faster."]}, "run_times": ["r²SCAN+rVV10 relaxation, perturbation theory with a field and Allen–Feldman sums in our DFT code, 6 runs (97 to 103 atoms): 671 to 909 s each on 16 vCPUs (AMD EPYC)."]}